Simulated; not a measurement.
{"formula": "SrPdAuGa2", "space_group": "P4/nmm", "property": "relaxed structure and formation energy", "method": {"name": "r²SCAN", "program": "our DFT code", "known_error": "On alloys and other crystals with few anions or none in our tests, it missed measured formation enthalpies by 0.05 eV per atom and volumes by 1.5% on average. Its competing phases and elements may have used any of our builds. Put on one zero, their energies agreed within 0.13 meV per atom in nine of ten, but about one magnetic run in fifty ended in another state."}, "notes": ["A learned potential took the relaxation's first steps, and DFT finished it. No distortion of lower symmetry was looked for, except any that an order of spins or orbitals brings, so the crystal may be unstable against one.", "The values with spin–orbit coupling rest on a further run, with no atom moved. All the others leave it out. In our tests on six compounds, our DFT code and VASP differed by 0.01 eV per atom on average in the coupling's effect on the formation energy.", "The hull is built from a list of measured and predicted phases of these elements, in the same method. Most of those were relaxed by a learned potential and then loosely by DFT, which in a few left the potential's cell as it was.", "In our tests the cohesive energies of 22 transition metals missed by 0.4 eV per atom on average, and a compound carries its elements' errors in proportion.", "The states at the Fermi level are averaged over about 0.1 eV.", "A label such as Ga1 counts that element's sites, in the structure's order.", "The formation energy is relative to fcc Sr (ferromagnetic in r²SCAN, unlike the real metal; the moments lower that metal by about 8 meV per Sr atom), fcc Pd (ferromagnetic in r²SCAN, unlike the real metal; the moments lower that metal by about 10 meV per Pd atom), fcc Au and α-Ga.", "Our list of phases has no other structure of this formula, so none was compared."], "structure": {"origin_choice": 2, "cell": {"a": 4.474, "c": 10.331}, "sites": [["Sr", "2c", 0.25, 0.25, 0.2451], ["Pd", "2a", 0.75, 0.25, 0], ["Au", "2c", 0.25, 0.25, 0.6361], ["Ga", "2b", 0.75, 0.25, 0.5], ["Ga", "2c", 0.25, 0.25, 0.8883]], "relaxed_in": "r²SCAN", "before_relaxation": {"source": "a calculated one from the Open Quantum Materials Database", "space_group": "P4/nmm", "origin_choice": 2, "cell": {"a": 4.52, "c": 10.415}, "sites": [["Sr", "2c", 0.25, 0.25, 0.2438], ["Pd", "2a", 0.75, 0.25, 0], ["Au", "2c", 0.25, 0.25, 0.6383], ["Ga", "2b", 0.75, 0.25, 0.5], ["Ga", "2c", 0.25, 0.25, 0.8888]]}}, "values": {"formation_energy_eV_per_atom": -0.713, "energy_above_hull_meV_per_atom": 0, "cohesive_energy_eV_per_atom": 3.71, "band_gap_eV": 0.0, "states_at_fermi_level_per_eV_per_atom": 0.39, "unenhanced_sommerfeld_coefficient_mJ_per_K2_per_mol_of_atoms": 0.91, "density_g_per_cm3": 8.52, "volume_Å3_per_atom": 20.68, "magnetic_order": "none", "formation_energy_with_spin_orbit_eV_per_atom": -0.724, "band_gap_with_spin_orbit_eV": 0.0, "states_at_fermi_level_with_spin_orbit_per_eV_per_atom": 0.38, "dimensions_of_bonding": 3, "is_polar": false, "nearest_neighbours_Å": {"Pd–Ga": 2.52, "Au–Ga": 2.6, "Sr–Pd": 3.38}, "neighbours": {"Sr": "4 Pd at 3.38 Å, 4 Au at 3.39 Å and 8 Ga (4 at 3.45 and 4 at 3.46 Å)", "Pd": "4 Ga at 2.52 Å, 4 Pd at 3.16 Å and 4 Sr at 3.38 Å", "Au": "5 Ga (1 at 2.60 and 4 at 2.64 Å) and 4 Sr at 3.39 Å", "Ga1": "4 Au at 2.64 Å, 4 Ga at 3.16 Å and 4 Sr at 3.46 Å [distorted cuboctahedron]", "Ga2": "4 Pd at 2.52 Å, 1 Au at 2.60 Å and 4 Sr at 3.45 Å"}, "lowest_mixture_of_other_formulas": [{"formula": "SrPd3Ga2", "space_group": "P6/mmm", "share_of_atoms": 0.4, "formation_energy_eV_per_atom": -0.812, "structure_is_from": "OQMD"}, {"formula": "SrAu2Ga2", "space_group": "P4/nmm", "share_of_atoms": 0.333, "formation_energy_eV_per_atom": -0.64, "structure_is_from": "the Materials Project"}, {"formula": "SrAuGa3", "space_group": "Cmcm", "share_of_atoms": 0.167, "formation_energy_eV_per_atom": -0.593, "structure_is_by_analogy": true}, {"formula": "SrAuGa", "space_group": "Imm2", "share_of_atoms": 0.1, "formation_energy_eV_per_atom": -0.726, "structure_is_from": "OQMD"}], "energy_above_that_mixture_meV_per_atom": -3}, "notes_on_the_results": {"notes": ["The relaxed crystal is itself among the listed phases, one from OQMD.", "No lower state came from starting with parallel spins."]}, "run_times": {"relaxation_and_ground_state": ["The learned potential PET-MAD, first guess at the structure, which DFT may not use (10 atoms): 12 s on 4 vCPUs (Intel Xeon).", "Our DFT code, r²SCAN single point, 5 runs (10 atoms): from 10 s (192 k-points, light settings) to 17 s (432 k-points) on 4 vCPUs (AMD EPYC), summing to 72 s.", "Our DFT code, r²SCAN relaxation (10 atoms, 196 k-points, 4 steps): 11 s on 16 vCPUs (AMD EPYC).", "Our DFT code, r²SCAN single point with band energies (10 atoms, 256 k-points, bands at 121 k-points): 14 s on 16 vCPUs (AMD EPYC).", "Our DFT code, r²SCAN single point with density of states (10 atoms, 147 k-points, 1,176-point k-mesh for the density of states): 11 s on 16 vCPUs (AMD EPYC).", "Our DFT code, r²SCAN+SOC single point with density of states (10 atoms, 147 k-points, 1,176-point k-mesh for the density of states): 26 s on 16 vCPUs (AMD EPYC).", "Together these used 22 vCPU-minutes."]}}